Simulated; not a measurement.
{"formula": "Ag4Mg2F9", "space_group": "C2/c", "property": "Bader charges", "method": {"name": "r²SCAN, with Bader's analysis of the density", "program": "our DFT code", "known_error": "In our tests on over 100 crystals, our DFT code's and VASP's mean charges of an element differed by 0.01 e in the median, and by about 0.3 e at most, in perchlorates, where our DFT code's match a calculation with all the electrons."}, "notes": ["Sites are numbered by element in the order of the structure's list, and are given only where an element's atoms differ by 0.05 e or more.", "A Bader charge is not an oxidation state: in a salt it's usually smaller, and in an alloy it also counts how the atoms share the space.", "Our own script averages the atoms' charges, and gives any maximum of the density on a bond between two like atoms of a non-metal or metalloid to those atoms.", "Electrons between the atoms, as in an electride, count as an atom's unless the density has a maximum there.", "The remaining notes are on the crystal's structure and ground state.", "Without a U, r²SCAN can turn an insulating oxide or halide with moments into a metal.", "r²SCAN can give a metal moments that are too large, or that the real one lacks, and can choose the wrong order."], "caution": "The crystal's structure or ground state is in some doubt; see the notes after the results.", "values": {"mean_charges_e": {"Ag": 0.91, "Mg": 1.79, "F": -0.8}, "charges_of_unlike_sites_e": {"F1": -0.85, "F2": -0.77, "F3": -0.82, "F4": -0.81, "F5": -0.79}, "mean_basin_volumes_Å3": {"Ag": 18.2, "Mg": 4.6, "F": 14.1}}, "structure": {"cell": {"a": 10.009, "b": 5.7, "c": 14.678, "beta": 96.02}, "sites": [["Ag", "8f", 0.1641, 0.0164, 0.1923], ["Ag", "8f", 0.1761, 0.0302, 0.483], ["Mg", "8f", 0.0048, 0.4889, 0.8484], ["F", "4e", 0, 0.762, 0.25], ["F", "8f", 0.0013, 0.1997, 0.4058], ["F", "8f", 0.1278, 0.3776, 0.2562], ["F", "8f", 0.1399, 0.3296, 0.5997], ["F", "8f", 0.1601, 0.3583, 0.9223]], "relaxed_in": "r²SCAN", "starting_structure": "a calculated one from the Alexandria database"}, "ground_state": {"method": "r²SCAN", "program": "our DFT code", "energy_above_hull_meV_per_atom": 70, "magnetic_order": "ferromagnetic", "kind_of_order_is_decided_in_this_method": false}, "notes_on_the_results": {"notes": ["The remaining notes are on the crystal's structure and ground state.", "The magnetic order is undecided, since the lowest states are too close to rank with confidence.", "The ground state's Fermi level lies about 0.2 eV below a gap of about 2.0 eV, with 2 holes between them for every 30 atoms."]}, "run_times": {"this_property": ["Our DFT code, r²SCAN single point with Bader charges (30 atoms, 225 k-points, spin-polarised): 2.1 min on 16 vCPUs (AMD EPYC)."]}}